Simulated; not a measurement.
{"formula": "Ru2HfSi", "space_group": "Fm-3m", "property": "point defect", "of": {"defect": "N on Si's site"}, "method": {"name": "HSE06 supercell at one k-point, with the atoms held where r²SCAN left them after a search in PBEsol, and corrected for its size", "program": "VASP 6.6.1, with our DFT code for the band gap and the permittivities, and pydefect 0.10.1 for the correction"}, "notes": ["This method can miss carriers that trap themselves on low-spin Co in its oxides, so it may miss one on Ru here, and a shallow level may in truth be deep.", "Only the nearest neighbours are listed, so longer bonds may be left out.", "The remaining notes are on the crystal's structure and ground state.", "In an intermetallic compound, boride, carbide or silicide of a transition metal, the gap in r²SCAN can be too wide as well as too narrow."], "caution": "Some of these results are doubtful; see the notes after them.", "values": {"host_band_gap_eV": 0.84}, "structure": {"cell": {"a": 6.146}, "sites": [["Ru", "8c", 0.25, 0.25, 0.25], ["Hf", "4a", 0, 0, 0], ["Si", "4b", 0.5, 0.5, 0.5]], "relaxed_in": "r²SCAN", "starting_structure": "a calculated one from the Open Quantum Materials Database"}, "ground_state": {"method": "r²SCAN", "program": "our DFT code", "energy_above_hull_meV_per_atom": 0, "magnetic_order": "none"}, "notes_on_the_results": {"notes": ["Charges from +1 to −3 were calculated, in a supercell of 52 atoms whose images lie 9.7 Å apart. There, at one mean-value k-point, away from Γ, VASP relaxed 22 defect structures with PBEsol, and then, with r²SCAN, the best at each charge that the defect held. A relaxation stops, often at its first step in the second functional, once it is predicted to gain under 4 meV more in the first or 8 meV in the second, and that gain is counted. One that runs out of steps may have up to 50 meV left. The size correction (after Kumagai and Oba) uses a static permittivity of 54. Across a direct gap of only 0.43 eV that permittivity may be too large, and so the correction too small.", "VASP then ran HSE06 on three of the defect's structures and on the perfect cell, with the atoms held. Those are the states that were stable in r²SCAN or might become so, and the hybrid hasn't tested any other charge. The valence-band top is the perfect cell's highest level, moved by r²SCAN's step from its k-point to the true top, and the gap of 0.8 eV is HSE06's by our DFT code. These values leave out spin–orbit coupling, which narrows the ground state's gap by 0.04 eV.", "As the Fermi level rises through the gap, the defect's charge seems to go from 0 to −1, then −3. (0/−1) is shallow: no deeper state of its hole was found, and a hydrogen-like model with a calculated band mass of 0.22 free-electron masses binds it by under 0.01 eV. (−1/−3) isn't settled: at a charge of −2, its hole might trap itself in so polar a crystal, and no distortion that would trap it was calculated. Whatever that state's energy, the charges −1 and −3 cross 0.14 eV above the valence-band top and 0.70 eV below the conduction-band bottom. The charge of −1 may not be stable at all, since the state at a charge of −2 may lie lower. No positive state was found to be stable in the gap.", "Counting from the valence-band top, the study from r²SCAN's energies, in the same gap, has (0/−1) shallow, under 0.01 eV from the valence-band top by a hydrogen-like model; (−1/−3) unsettled at 0.11 eV.", "At a charge of −1, it has 1 Hf at 2.00 Å and 4 Ru at 2.13 Å, where Si had 8 Ru at 2.66 Å and 6 Hf at 3.07 Å (of which 4 Ru are now 3.61 to 3.64 Å away and 5 Hf are now 3.32 to 4.29 Å away), and lies 1.3 Å off the site. At a charge of −3, it has 2 Ru at 1.89 Å and 2 Hf at 2.11 Å, where Si had 8 Ru at 2.66 Å and 6 Hf at 3.07 Å (of which 6 Ru are now 3.19 to 4.21 Å away and 4 Hf are now 3.56 to 4.37 Å away), and lies 1.7 Å off the site."], "on_the_method": {"known_error": "Twenty donors' levels were 0.13 eV from measured ones on average, but the eight deeper than 0.1 eV were 0.3 off and the worst 1.2."}}, "run_times": {"this_property": ["Our DFT code, r²SCAN single point (4 atoms, 6×6×6 k-mesh): 5 s on 4 vCPUs (Intel Xeon).", "Our DFT code, HSE06 single point (4 atoms, 6×6×6 k-mesh): 8 s on 16 vCPUs (Intel Xeon).", "Our DFT code, r²SCAN single point with band energies (4 atoms, 7×7×7 k-mesh, bands at 4 k-points): 5 s on 4 vCPUs (Intel Xeon).", "Our DFT code, r²SCAN DFPT Γ-point phonons, permittivity and Born charges with their ground state (4 atoms, 9×9×9 k-mesh, 14×14×14 k-mesh for the density and further k-points of its own for the field's response): 35 s on 4 vCPUs (AMD EPYC).", "pydefect, finite-size charge corrections, 24 runs: 2 to 3 s each on 4 vCPUs, summing to 54 s.", "Its runs, timed or not, include those on the perfect crystal, and the semilocal search for the defect's structures."]}}